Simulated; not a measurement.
{"formula": "C2H18N18", "space_group": "P-1", "property": "effective masses", "method": {"name": "r²SCAN+rVV10 without spin–orbit coupling or phonons, as the bare bands' conductivity masses, averaged over each edge's carriers at 300 K", "program": "The DFT code and BoltzTraP2 26.3.1"}, "notes": ["A carrier's mass is the harmonic mean over directions.", "The distance to the next band is the least at one k-point, among the states within 0.1 eV of the edge.", "A density-of-states mass gives the effective density of states at 300 K, and can lie under the conductivity mass where a band isn't parabolic.", "Values are capped at 50 mₑ. A heavier mass is only rough, and the interpolation's noise can make it far too light.", "Coordinates of k are in the reciprocal axes of the conventional cell.", "The remaining notes are on the crystal's structure and ground state.", "In a crystal of molecules, the gap in r²SCAN+rVV10 was typically 35 to 45% narrower than by G₀W₀ in our tests."], "caution": "The crystal's structure or ground state is in some doubt; see the notes after the results.", "values": {"electron_mass_mₑ": 11, "electron_masses_by_direction_mₑ": {"at 3° from a": 4.2, "at 18° from b": 35, "at 4° from the normal to the ab plane": "over 50"}, "electron_density_of_states_mass_mₑ": 8.9, "effective_density_of_conduction_states_at_300_K_per_cm3": 6.7e+20, "conduction_bottom_at": "zone-boundary point k = (0.5, −0.5, 0)", "distance_to_the_next_conduction_band_eV": 2.51, "hole_mass_mₑ": 13, "hole_masses_by_direction_mₑ": {"at 14° from [101]": 9.5, "at 18° from [1−1−1]": 15, "at 29° from [110]": 16}, "hole_density_of_states_mass_mₑ": 13, "effective_density_of_valence_states_at_300_K_per_cm3": 1.1e+21, "valence_top_at": "near k = (−0.47, 0.24, 0.16)", "distance_to_the_next_valence_band_eV": 0.0}, "structure": {"cell": {"a": 4.477, "b": 8.404, "c": 9.209, "alpha": 108.27, "beta": 94.35, "gamma": 104.18}, "sites": [["C", "2i", 0.2381, 0.0536, 0.3868], ["H", "2i", 0.0482, 0.4816, 0.34], ["H", "2i", 0.1125, 0.6847, 0.3414], ["H", "2i", 0.1565, 0.6183, 0.9407], ["H", "2i", 0.2495, 0.8136, 0.0769], ["H", "2i", 0.2422, 0.1539, 0.0006], ["H", "2i", 0.4411, 0.6273, 0.1598], ["H", "2i", 0.4182, 0.4333, 0.1911], ["H", "2i", 0.4298, 0.3671, 0.6565], ["H", "2i", 0.4751, 0.8441, 0.8719], ["N", "2i", 0.0246, 0.2454, 0.3663], ["N", "2i", 0.0413, 0.9805, 0.251], ["N", "2i", 0.0881, 0.8965, 0.7591], ["N", "2i", 0.0957, 0.5598, 0.2739], ["N", "2i", 0.2306, 0.218, 0.4597], ["N", "2i", 0.3365, 0.7147, 0.0182], ["N", "2i", 0.4081, 0.564, 0.2426], ["N", "2i", 0.4086, 0.9581, 0.4361], ["N", "2i", 0.4427, 0.23, 0.0745]], "relaxed_in": "r²SCAN+rVV10", "starting_structure": "a measured one from the Crystallography Open Database"}, "ground_state": {"method": "r²SCAN+rVV10", "program": "dft", "energy_above_hull_meV_per_atom": 263, "magnetic_order": "none"}, "notes_on_the_results": {"notes": ["Electrons, whose edge lies at the zone-boundary point k = (0.5, −0.5, 0): 4.22 mₑ at 3° from a, 35.1 at 18° from b and 220 at 4° from the normal to the ab plane, with a harmonic mean of 11.1. Their density-of-states mass, with all bands and valleys, is 8.89 mₑ. At the edge's own wavevector, the next band lies 2.79 eV higher. Among the states within 0.1 eV of the edge, that vertical distance falls to about 2.51 eV.", "The valence band comes within 0.02 eV of its top at the zone-boundary point k = (0.5, −0.5, 0) too.", "The remaining notes are on the crystal's structure and ground state.", "Its volume ends 6% smaller than in the measured structure from which it began. The calculation leaves out thermal and zero-point expansion.", "Learned potentials relaxed some other structures of this formula and put them higher, and DFT didn't calculate them, so one may still be lower."], "on_the_method": {"known_error": "We have no test on crystals of molecules or on bands as narrow as its electrons' and holes', whose masses depend strongly on the functional, and whose real carriers often hop as small polarons."}}, "run_times": {"this_property": ["r²SCAN+rVV10 single point with band energies, 6 runs (38 atoms, 36 k-points): from 6 s (bands at 1 k-point) to 21 s (bands at 320 k-points) on 16 vCPUs (AMD EPYC), summing to 76 s.", "BoltzTraP2, band interpolation and Boltzmann transport (38 atoms, 5 bands, 363 irreducible k-points): 6 s on 4 vCPUs (Intel Xeon).", "Together these used 21 vCPU-minutes."]}}